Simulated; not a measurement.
{"material": "amorphous Y₀.₈Sr₀.₂O₁.₂N₀.₁₃ on SiGe₃", "family": "amorphous insulators on silicon, germanium and other cubic channels", "design": {"channel": "SiGe3", "host": "Y", "guest": "Sr", "share": 0.2, "nitrogen": 0.1}, "what": "one cell of amorphous Y₀.₈Sr₀.₂O₁.₂N₀.₁₃", "formula": "Sr9Y36N6O54", "method": "Quenched from the melt with the learned potential PET-MAD, which also gave the vibrations, and relaxed with its cell in r²SCAN (our DFT code). The gap with vibrations is from one snapshot, so its difference from the gap at rest is noisy. A gap is at Γ. It passes over one filled level for every 20 anions, and up to as many empty ones that are spread over fewer than ten atoms. The optical permittivity is from r²SCAN in VASP.", "check_against_measurements": {"summary": "This method failed its check, against internal photoemission from one group on 12 channels and photoemission from seven groups on silicon. Between channels, a change in the insulator's conduction edge over the channel's valence edge was 0.68 eV off (root mean square), where 0.5 was allowed and predicting no change gives 0.70. A change of insulator was 0.69 eV off for electrons, against 0.64, and 0.87 for holes, against 0.92. Without silica, both were about twice as far off as predicting no change. Against internal photoemission, the conduction edges of insulators other than silica lay 0.5 eV too low on silicon, on average, and 0.5 eV too high on germanium. Barriers for holes were 0.7 eV too high on average, and Al₂O₃'s and HfO₂'s on silicon 0.9 to 2.3 eV too high. Nine of the alloy channels weren't compared, SiGe among them. The channel's gap, which the barrier for electrons subtracts, is unchecked, as are the density, the permittivity and the bonds.", "properties": {}}, "caveats": ["By our own rule, a cell is partly crystallised if its cations' strongest Bragg peak is over half a perfect crystal's. Glassy ones have 0.15 to 0.4 of it, and some lie between.", "The hybrid's gaps of these glasses can miss those of real films by about 2 eV either way. Silica's is 9.9 eV against a measured 8.9 (Afanas'ev and Stesmans, 2000)."], "quench_ps": 13.8, "partly_crystallised": false, "density_g_cm3": 4.694, "optical_permittivity_zz": 3.837, "gap_ev": {"r2scan": 2.736, "hse06": 3.498, "dielectric_dependent_pbe0": 4.298, "dielectric_dependent_pbe0_with_vibrations": 4.184}, "cations": {"Sr": {"anions_around": 5.667, "median_bond_angstrom": 2.498}, "Y": {"anions_around": 5.694, "median_bond_angstrom": 2.28}}, "largest_force_left_ev_angstrom": 0.025, "structure_from_learned_potential": {"lattice_angstrom": [[12.051, 0.0, 0.0], [0.0, 12.051, 0.0], [0.0, 0.0, 12.051]], "sites_fractional": [["Y", 0.1906, 0.8434, 0.5818], ["O", 0.2858, 0.7732, 0.0045], ["Y", 0.4632, 0.1137, 0.1897], ["Y", 0.9538, 0.786, 0.7097], ["Sr", 0.1315, 0.0219, 0.1214], ["Y", 0.7437, 0.1921, 0.1703], ["O", 0.7271, 0.6088, 0.4481], ["Y", 0.7932, 0.7855, 0.4679], ["Y", 0.1104, 0.0402, 0.778], ["O", 0.794, 0.8587, 0.6483], ["Y", 0.3386, 0.814, 0.1719], ["O", 0.1313, 0.1469, 0.284], ["N", 0.3893, 0.4695, 0.5642], ["O", 0.1341, 0.705, 0.7122], ["O", 0.5222, 0.6792, 0.5936], ["O", 0.206, 0.1525, 0.657], ["O", 0.5397, 0.1341, 0.7797], ["Y", 0.6169, 0.243, 0.6397], ["O", 0.6193, 0.8395, 0.872], ["N", 0.9017, 0.0952, 0.1488], ["Y", 0.5693, 0.6636, 0.9928], ["Y", 0.1588, 0.7872, 0.8782], ["O", 0.8886, 0.6099, 0.7029], ["Sr", 0.9275, 0.7185, 0.0265], ["Sr", 0.4664, 0.442, 0.8672], ["Y", 0.3094, 0.601, 0.3781], ["Y", 0.5582, 0.535, 0.4908], ["O", 0.2889, 0.2364, 0.4271], ["O", 0.5133, 0.8162, 0.0823], ["O", 0.5877, 0.3689, 0.0158], ["O", 0.0418, 0.9295, 0.6373], ["O", 0.4213, 0.7576, 0.3287], ["Y", 0.8106, 0.4582, 0.7707], ["O", 0.1349, 0.9174, 0.4135], ["Sr", 0.9988, 0.2734, 0.6698], ["O", 0.4403, 0.5458, 0.0504], ["Y", 0.4638, 0.2904, 0.4141], ["Y", 0.785, 0.352, 0.4216], ["Sr", 0.2437, 0.5669, 0.0379], ["O", 0.8039, 0.8787, 0.0368], ["O", 0.5885, 0.1276, 0.0638], ["O", 0.9706, 0.7226, 0.4943], ["Sr", 0.6043, 0.7801, 0.2587], ["Sr", 0.0056, 0.2875, 0.0091], ["O", 0.0907, 0.4506, 0.6215], ["Y", 0.3853, 0.0725, 0.6696], ["O", 0.6584, 0.3528, 0.782], ["N", 0.7164, 0.0971, 0.59], ["Y", 0.9569, 0.5422, 0.5381], ["O", 0.3319, 0.9922, 0.169], ["O", 0.4708, 0.5, 0.338], ["O", 0.9368, 0.1011, 0.7565], ["O", 0.4612, 0.1969, 0.5682], ["Y", 0.6476, 0.2198, 0.9147], ["Y", 0.5216, 0.441, 0.1717], ["Y", 0.1895, 0.0886, 0.467], ["O", 0.7976, 0.1919, 0.3491], ["N", 0.9992, 0.8719, 0.8718], ["Y", 0.2369, 0.373, 0.5412], ["Y", 0.6778, 0.0455, 0.4117], ["Y", 0.9595, 0.114, 0.3304], ["O", 0.9656, 0.3994, 0.8374], ["O", 0.8002, 0.281, 0.0128], ["O", 0.4967, 0.9192, 0.6747], ["Y", 0.9038, 0.0195, 0.9384], ["Y", 0.0651, 0.5109, 0.2487], ["N", 0.19, 0.446, 0.3754], ["O", 0.6263, 0.87, 0.4406], ["O", 0.3033, 0.7121, 0.5313], ["O", 0.6524, 0.5931, 0.1452], ["O", 0.9019, 0.538, 0.1337], ["Y", 0.7887, 0.574, 0.2732], ["O", 0.7249, 0.5715, 0.9048], ["Y", 0.3595, 0.608, 0.6758], ["Sr", 0.6616, 0.7012, 0.7364], ["O", 0.1371, 0.3946, 0.1311], ["Y", 0.894, 0.0317, 0.5908], ["N", 0.18, 0.6662, 0.2514], ["Y", 0.0962, 0.5314, 0.7899], ["O", 0.0831, 0.6324, 0.9382], ["O", 0.6203, 0.3611, 0.4919], ["O", 0.0775, 0.1085, 0.947], ["Y", 0.6426, 0.9475, 0.0217], ["O", 0.2538, 0.9193, 0.7684], ["O", 0.0098, 0.1492, 0.5039], ["Y", 0.0564, 0.7865, 0.3281], ["O", 0.5535, 0.1537, 0.336], ["O", 0.8584, 0.9651, 0.4025], ["O", 0.6692, 0.9802, 0.216], ["O", 0.8478, 0.3944, 0.5941], ["Y", 0.7557, 0.454, 0.0469], ["O", 0.8264, 0.752, 0.2861], ["O", 0.2713, 0.5048, 0.8185], ["Sr", 0.422, 0.8422, 0.8577], ["O", 0.4065, 0.2885, 0.2162], ["O", 0.0183, 0.8637, 0.1726], ["Y", 0.2276, 0.3006, 0.2636], ["O", 0.9176, 0.477, 0.3693], ["O", 0.4828, 0.6406, 0.8254], ["O", 0.7296, 0.0537, 0.8918], ["Y", 0.6568, 0.9835, 0.7326], ["O", 0.3224, 0.968, 0.5318], ["Y", 0.8463, 0.9214, 0.2037], ["Y", 0.4589, 0.8321, 0.5095], ["O", 0.7139, 0.3886, 0.2362]]}, "structure_after_r2scan": {"lattice_angstrom": [[12.089, -0.441, 0.102], [-0.441, 11.972, -0.028], [0.102, -0.028, 12.084]], "sites_fractional": [["Y", 0.1711, 0.8196, 0.5525], ["O", 0.2873, 0.7669, 0.0022], ["Y", 0.4577, 0.1153, 0.1909], ["Y", 0.9556, 0.7928, 0.7091], ["Sr", 0.1323, 0.0337, 0.1154], ["Y", 0.7494, 0.1782, 0.1689], ["O", 0.7335, 0.6074, 0.4475], ["Y", 0.7974, 0.788, 0.4661], ["Y", 0.1161, 0.0463, 0.7783], ["O", 0.7995, 0.8613, 0.6448], ["Y", 0.3309, 0.815, 0.1713], ["O", 0.133, 0.1464, 0.2833], ["N", 0.3856, 0.4647, 0.5534], ["O", 0.1251, 0.7146, 0.7143], ["O", 0.5248, 0.6773, 0.5876], ["O", 0.2176, 0.1483, 0.6589], ["O", 0.5465, 0.1254, 0.7838], ["Y", 0.6227, 0.2412, 0.6421], ["O", 0.6213, 0.8372, 0.8736], ["N", 0.9099, 0.1007, 0.149], ["Y", 0.5777, 0.6624, 0.9904], ["Y", 0.1583, 0.7968, 0.8814], ["O", 0.8746, 0.6189, 0.6939], ["Sr", 0.9225, 0.7167, 0.0191], ["Sr", 0.4626, 0.4326, 0.8736], ["Y", 0.3112, 0.6062, 0.3756], ["Y", 0.5562, 0.5331, 0.485], ["O", 0.2809, 0.2345, 0.4322], ["O", 0.5141, 0.808, 0.0876], ["O", 0.5849, 0.3663, 0.0203], ["O", 0.0564, 0.938, 0.6278], ["O", 0.4095, 0.7782, 0.3325], ["Y", 0.8038, 0.4663, 0.7728], ["O", 0.1375, 0.9129, 0.3971], ["Sr", 0.9715, 0.278, 0.6703], ["O", 0.4424, 0.5395, 0.0497], ["Y", 0.4588, 0.2646, 0.4284], ["Y", 0.7746, 0.3569, 0.4166], ["Sr", 0.2449, 0.566, 0.0276], ["O", 0.8022, 0.8746, 0.0378], ["O", 0.5863, 0.1189, 0.0679], ["O", 0.9868, 0.7291, 0.4945], ["Sr", 0.5889, 0.7572, 0.2656], ["Sr", 0.0022, 0.2923, 0.0078], ["O", 0.0804, 0.4551, 0.6168], ["Y", 0.3817, 0.0562, 0.6842], ["O", 0.6525, 0.3527, 0.7871], ["N", 0.7249, 0.1009, 0.5906], ["Y", 0.9509, 0.5469, 0.5378], ["O", 0.3264, 0.9932, 0.1578], ["O", 0.4845, 0.5508, 0.3249], ["O", 0.9383, 0.094, 0.7564], ["O", 0.4663, 0.1804, 0.5782], ["Y", 0.6444, 0.2172, 0.9207], ["Y", 0.5233, 0.4453, 0.1764], ["Y", 0.1845, 0.0788, 0.4814], ["O", 0.7969, 0.1978, 0.3449], ["N", 0.0002, 0.8741, 0.8694], ["Y", 0.2233, 0.3719, 0.5357], ["Y", 0.6806, 0.0414, 0.4108], ["Y", 0.962, 0.1307, 0.3329], ["O", 0.9546, 0.4059, 0.8336], ["O", 0.7969, 0.2825, 0.0178], ["O", 0.4971, 0.9114, 0.6786], ["Y", 0.9062, 0.0189, 0.9343], ["Y", 0.0686, 0.5061, 0.2473], ["N", 0.1896, 0.4449, 0.3711], ["O", 0.6326, 0.8612, 0.4391], ["O", 0.3036, 0.7035, 0.537], ["O", 0.6623, 0.5977, 0.1404], ["O", 0.9063, 0.5371, 0.1347], ["Y", 0.7941, 0.5769, 0.2715], ["O", 0.7324, 0.5751, 0.9086], ["Y", 0.3677, 0.5991, 0.6729], ["Sr", 0.6626, 0.7038, 0.7308], ["O", 0.1411, 0.3909, 0.131], ["Y", 0.8972, 0.0297, 0.5902], ["N", 0.1828, 0.6688, 0.2488], ["Y", 0.0946, 0.5367, 0.7862], ["O", 0.0818, 0.6326, 0.9365], ["O", 0.611, 0.3587, 0.4907], ["O", 0.0748, 0.1205, 0.943], ["Y", 0.6443, 0.9433, 0.0287], ["O", 0.2663, 0.9466, 0.8081], ["O", 0.0163, 0.1566, 0.5069], ["Y", 0.0519, 0.7838, 0.3088], ["O", 0.5396, 0.1278, 0.3454], ["O", 0.8624, 0.9725, 0.4014], ["O", 0.6859, 0.9873, 0.2164], ["O", 0.8329, 0.3959, 0.5939], ["Y", 0.7552, 0.4538, 0.049], ["O", 0.8463, 0.755, 0.2901], ["O", 0.2656, 0.5061, 0.8135], ["Sr", 0.4247, 0.8347, 0.8642], ["O", 0.4136, 0.2896, 0.2299], ["O", 0.0215, 0.8643, 0.1554], ["Y", 0.2316, 0.3022, 0.2641], ["O", 0.9176, 0.4814, 0.3683], ["O", 0.4908, 0.6279, 0.8231], ["O", 0.7318, 0.0567, 0.8984], ["Y", 0.6583, 0.987, 0.7378], ["O", 0.312, 0.9528, 0.5441], ["Y", 0.8535, 0.9226, 0.2011], ["Y", 0.4552, 0.8323, 0.5133], ["O", 0.7049, 0.3982, 0.2424]]}, "run_times": ["r²SCAN and HSE06 on the channel's crystal in our DFT code (8 atoms): 227 s on 16 vCPUs (AMD EPYC).", "melt, quench and vibrations of the glass with PET-MAD, 6 runs (105 atoms): 1,587 to 2,153 s each on 4 vCPUs (AMD EPYC).", "r²SCAN relaxation of the glass in our DFT code, 6 runs (105 atoms): 114 to 481 s each on 16 vCPUs (AMD EPYC, Intel Xeon).", "levels of the glass in our DFT code, once with HSE06 and twice with dielectric-dependent PBE0, 6 runs (105 atoms): 226 to 676 s each on 16 vCPUs (AMD EPYC, Intel Xeon).", "melt and quench of the insulator on the channel with PET-MAD, 10 runs (220 atoms): 1,095 to 3,314 s each on 16 vCPUs (AMD EPYC).", "r²SCAN relaxation of the stack in our DFT code, 10 runs (220 atoms): 215 to 491 s each on 16 vCPUs (AMD EPYC, Intel Xeon)."]}